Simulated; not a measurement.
{"formula": "RbYbSiS4", "space_group": "P2_12_12_1", "property": "magnetic ground state among collinear orders", "method": {"name": "r²SCAN+rVV10", "program": "dft", "known_error": "On compounds of Ce, Yb and the actinides in our tests, it told rightly whether a magnet has a net moment or is an antiferromagnet in 29 of 41, and gave moments to 30 of 43 that have no magnetic order. Its competing phases and elements may have used any of our builds. Put on one zero, their energies agreed within 0.13 meV per atom in nine of ten, but about one magnetic run in fifty ended in another state."}, "notes": ["The moments are spins alone, and a site's is that within a sphere whose radius is about 0.4 of its atom's shortest bond.", "A label such as S3 counts that element's sites, in the structure's order.", "The values with spin–orbit coupling rest on a further run, with no atom moved and the spins started along c. All the others leave it out.", "r²SCAN binds trivalent Yb too weakly, by about 0.6 eV for each Yb atom beyond its usual error, and divalent YbCl₂ by 0.4, in our tests against measurement. It also puts Yb's filled 4f levels too high, which narrows the gap of a compound of divalent Yb or closes it.", "Beside the open 4f shell of trivalent Ce, Eu or Yb, the gap in r²SCAN+rVV10 usually opens at the 4f levels, and was 4 to 8 times too narrow in our tests on five oxides."], "caution": "Some of these results are doubtful; see the notes after them.", "values": {"magnetic_order": "antiferromagnetic", "kind_of_order_is_decided_in_this_method": true, "net_moment_μB_per_formula_unit": 0.0, "site_moments_μB": {"Yb": [0.72, -0.72], "S3": [0.02, -0.02], "S4": [0.03, -0.03]}, "with_spin_orbit": {"sizes_of_spin_moments_μB": {"Yb": 0.66}}, "without_it_on_the_same_k_points": {"sizes_of_spin_moments_μB": {"Yb": 0.72}}, "list_of_orders": [{"order": "the ground state's order (spins opposed in half of the Yb–Yb pairs at 4.34 Å, none at 6.32 Å and none at 8.41 Å)", "energy_meV_per_magnetic_atom": -3.3}, {"order": "spins opposed in half of the Yb–Yb pairs at 4.34 Å, none at 6.32 Å and all at 8.41 Å", "energy_meV_per_magnetic_atom": -3.3}, {"order": "spins opposed in half of the Yb–Yb pairs at 4.34 Å, none at 6.32 Å and half at 8.41 Å", "energy_meV_per_magnetic_atom": -3.1}, {"order": "spins opposed in half of the Yb–Yb pairs at 4.34 Å, all at 6.32 Å and none at 8.41 Å", "energy_meV_per_magnetic_atom": -2.9}, {"order": "spins opposed in all of the Yb–Yb pairs at 4.34 Å, none at 6.32 Å and none at 8.41 Å", "energy_meV_per_magnetic_atom": -2.5}, {"order": "parallel spins", "energy_meV_per_magnetic_atom": 0}]}, "structure": {"cell": {"a": 6.322, "b": 6.598, "c": 16.765}, "sites": [["Rb", "4a", 0.0201, 0.0072, 0.0316], ["Yb", "4a", 0.2124, 0.032, 0.7754], ["Si", "4a", 0.2127, 0.5161, 0.1643], ["S", "4a", 0.05, 0.0149, 0.4123], ["S", "4a", 0.0614, 0.2521, 0.6433], ["S", "4a", 0.102, 0.5727, 0.2816], ["S", "4a", 0.1049, 0.7529, 0.653]], "relaxed_in": "r²SCAN+rVV10", "starting_structure": "a guess, made by putting other elements into another crystal's structure, and relaxing or resizing it with learned potentials"}, "ground_state": {"method": "r²SCAN+rVV10", "program": "dft", "energy_above_hull_meV_per_atom": 0}, "notes_on_the_results": {"notes": ["By their coarse meshes of k-points, the list's energies can be several meV off.", "Learned potentials relaxed some other structures of this formula and put them higher, and DFT didn't calculate them, so one may still be lower.", "Spins are opposed in half of the Yb–Yb pairs at 4.34 Å and in half at 4.98 Å. The spins form (010) layers 3.3 Å apart, two up and two down.", "This is the lowest state found from 16 collinear starts. The list's distances and energies, per Yb, are from rougher runs with fewer k-points, on the structure relaxed from parallel spins. With the full k-points, and relaxed only where that promised a gain, this state lies 3.1 meV per Yb below parallel spins. Relaxing this order promised next to no gain, so its structure is the one to which the parallel start relaxed. The list leaves out further states, from −2.8 up.", "The ground state's band edges weren't searched for again with spin–orbit coupling, so its gap with that may be too wide."]}}